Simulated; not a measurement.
{"formula": "BaCaBi", "space_group": "P4/nmm", "property": "relaxed structure and formation energy", "method": {"name": "r²SCAN+rVV10", "program": "our DFT code", "known_error": "On compounds with a large volume per atom in our tests, it missed measured formation enthalpies by 0.06 eV per atom and volumes by 1.7% on average. Its competing phases and elements may have used any of our builds. Put on one zero, their energies agreed within 0.13 meV per atom in nine of ten, but about one magnetic run in fifty ended in another state."}, "notes": ["A learned potential took the relaxation's first steps, and DFT finished it. No distortion of lower symmetry was looked for, except any that an order of spins or orbitals brings, so the crystal may be unstable against one.", "The hull is built from a list of measured and predicted phases of these elements, in the same method. Most of those were relaxed by a learned potential and then loosely by DFT, which in a few left the potential's cell as it was.", "Without spin–orbit coupling, which lowers free atoms of Tl, Pb, Bi and Po, the cohesive energy is too high.", "The states at the Fermi level are averaged over about 0.1 eV.", "The formation energy is relative to bcc Ba, fcc Ca and rhombohedral Bi."], "caution": "Some of these results are doubtful; see the notes after them.", "values": {"formation_energy_eV_per_atom": -0.977, "energy_above_hull_meV_per_atom": 70, "cohesive_energy_eV_per_atom": 3.31, "band_gap_eV": 0.0, "states_at_fermi_level_per_eV_per_atom": 0.33, "unenhanced_sommerfeld_coefficient_mJ_per_K2_per_mol_of_atoms": 0.78, "density_g_per_cm3": 5.53, "volume_Å3_per_atom": 38.68, "magnetic_order": "ferromagnetic", "kind_of_order_is_decided_in_this_method": false, "net_moment_μB_per_formula_unit": 0.99, "formation_energy_with_spin_orbit_eV_per_atom": -0.958, "band_gap_with_spin_orbit_eV": 0.0, "states_at_fermi_level_with_spin_orbit_per_eV_per_atom": 0.36, "dimensions_of_bonding": 3, "is_polar": false, "nearest_neighbours_Å": {"Ca–Bi": 3.37, "Ba–Bi": 3.68}, "neighbours": {"Ba": "5 Bi (4 at 3.68 and 1 at 3.74 Å), 4 Ca at 4.12 Å and 4 Ba at 4.47 Å", "Ca": "4 Bi at 3.37 Å, 4 Ca at 3.54 Å and 4 Ba at 4.12 Å", "Bi": "4 Ca at 3.37 Å and 5 Ba (4 at 3.68 and 1 at 3.74 Å)"}, "lowest_mixture_of_other_formulas": [{"formula": "Ba5Bi3", "space_group": "P6_3/mcm", "share_of_atoms": 0.533, "formation_energy_eV_per_atom": -1.155, "structure_is_from": "the Materials Project"}, {"formula": "Ca2Bi", "space_group": "I4/mmm", "share_of_atoms": 0.4, "formation_energy_eV_per_atom": -0.938, "structure_is_from": "the Materials Project"}, {"formula": "Ca", "share_of_atoms": 0.067}], "energy_above_that_mixture_meV_per_atom": 14}, "structure": {"origin_choice": 2, "cell": {"a": 5.005, "c": 9.263}, "sites": [["Ba", "2c", 0.25, 0.25, 0.3528], ["Ca", "2a", 0.75, 0.25, 0], ["Bi", "2c", 0.25, 0.25, 0.7563]], "relaxed_in": "r²SCAN+rVV10", "before_relaxation": {"source": "a calculated one from the Alexandria database", "space_group": "P4/nmm", "origin_choice": 2, "cell": {"a": 5.079, "c": 9.314}, "sites": [["Ba", "2c", 0.25, 0.25, 0.354], ["Ca", "2a", 0.75, 0.25, 0], ["Bi", "2c", 0.25, 0.25, 0.7602]]}}, "notes_on_the_results": {"notes": ["The values with spin–orbit coupling rest on a further run, with no atom moved and the spins started along c. All the others leave it out. In our tests on six compounds, our DFT code and VASP differed by 0.01 eV per atom on average in the coupling's effect on the formation energy. The coupling's change in the states at the Fermi level is only rough, above all near a band's edge, since its tetrahedra aren't corrected for the bands' curvature.", "The crystal lies 70 meV per atom above another structure of this formula, one from OQMD in space group I4/mmm. That structure has a formation energy of −1.047 eV per atom and 38.8 Å³ per atom, and is listed with 6 atoms in its primitive cell. On its own mesh of k-points, that structure's gap is zero in r²SCAN+rVV10.", "The magnetic order is undecided, since the lowest states are too close to rank with confidence. DFT often gives a metal weak moments that the real one lacks, so this one's may not be real."]}, "run_times": {"relaxation_and_ground_state": ["The learned potential PET-MAD, first guess at the structure, which DFT may not use (6 atoms): 10 s on 4 vCPUs (AMD EPYC).", "Our DFT code, r²SCAN+rVV10 single point, 10 runs: from 9 s (6 atoms, 75 k-points, spin-polarised) to 21 s (6 atoms, 150 k-points, spin-polarised, light settings) on 4 vCPUs (Intel Xeon), summing to 2.6 min.", "Our DFT code, r²SCAN+rVV10 single point, 6 runs (12 atoms, 72 k-points, spin-polarised, light settings): 10 to 13 s each on 16 vCPUs (Intel Xeon), summing to 67 s.", "Our DFT code, r²SCAN+rVV10 relaxation, 7 runs (spin-polarised): from 11 s (6 atoms, 192 k-points, 6 steps) to 27 s (12 atoms, 98 k-points, 6 steps) on 16 vCPUs, summing to 2.3 min.", "Our DFT code, r²SCAN+rVV10 single point with band energies, 3 runs (6 atoms, 392 k-points, spin-polarised): from 10 s (bands at 5 k-points) to 15 s (bands at 123 k-points) on 16 vCPUs (Intel Xeon), summing to 39 s.", "Our DFT code, r²SCAN+rVV10 single point with density of states (6 atoms, 72 k-points, 576-point k-mesh for the density of states, spin-polarised): 22 s on 16 vCPUs (Intel Xeon).", "Our DFT code, r²SCAN+rVV10+SOC single point with density of states (6 atoms, 72 k-points, 576-point k-mesh for the density of states): 23 s on 16 vCPUs (Intel Xeon).", "Together these used 88 vCPU-minutes."]}}